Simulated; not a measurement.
{"formula": "Mg4Ag2Au3", "space_group": "C2/m", "property": "orbital make-up of the electronic states", "method": {"name": "r²SCAN, with Löwdin's projections of the states", "program": "our DFT code", "known_error": "In our tests on 61 crystals, our DFT code and VASP agreed within 0.05 eV on a centre and 1 point on a share nine times in ten, but another choice of orbitals often changes a share by 10 to 60% of itself, and typically moves a centre by 0.1 eV, or by 0.3 for an early metal's d and 0.7 for a metal's p."}, "notes": ["Our DFT code projects the states on free atoms' orbitals, made orthogonal by Löwdin's method, and our own script averages over energy, so counts and shares are approximate.", "A shell's centre is the mean energy of the middle 80% of its filled states, over all its element's atoms, and its marks are the means around their 10% and 90% points. Its count includes its share of the bonds, so a formally empty shell has one too.", "Energies are from the Fermi level, and states are counted down to −12 eV. A shell may have gaps between its marks, so its centre is a mean and needn't be a level. Weight in a distant band can pull a mark far out, and the centre too.", "Densities of states are of both spins, and are converged to about 5%, except beside narrow peaks and in dips. Those at the Fermi level are averaged over about 0.1 eV, so beside a steep edge they take in its tail.", "These states are calculated without spin–orbit coupling, which would split Au 5d."], "caution": "Some of these results are doubtful; see the notes after them.", "structure": {"cell": {"a": 8.042, "b": 4.575, "c": 8.603, "beta": 91.23}, "sites": [["Mg", "4i", 0.0034, 0, 0.3283], ["Mg", "4i", 0.3346, 0, 0.1049], ["Ag", "4i", 0.3304, 0, 0.7692], ["Au", "2a", 0, 0, 0], ["Au", "4i", 0.3351, 0, 0.427]], "relaxed_in": "r²SCAN", "starting_structure": "a calculated one from the Alexandria database"}, "values": {"filled_shells": {"Ag 4d": {"electrons_per_atom": 9.9, "centre_eV": -5.34, "lower_mark_eV": -6.2, "upper_mark_eV": -4.1}, "Au 5d": {"electrons_per_atom": 9.8, "centre_eV": -4.91, "lower_mark_eV": -6.1, "upper_mark_eV": -3.7}}, "states_at_the_fermi_level_per_eV_per_atom": 0.28, "mean_states_per_eV_per_atom_in_ranges_from_the_fermi_level": {"−1.5 to 0 eV": 0.29, "−0.3 to 0 eV": 0.28, "0 to 0.3 eV": 0.28, "0 to 1.5 eV": 0.24}, "shares_at_the_fermi_level_percent": {"Au 5d": 6, "Ag 4d": 2, "the rest": 92}, "states_at_the_fermi_level_per_eV_per_atom_of_its_element": {"Ag 4d": 0.027, "Au 5d": 0.049}}, "ground_state": {"method": "r²SCAN", "program": "our DFT code", "energy_above_hull_meV_per_atom": 54, "magnetic_order": "none"}, "notes_on_the_results": {"notes": ["Within 1.5 eV of the Fermi level the density of states, per eV and atom and averaged over about 0.1 eV, is highest (0.32) at −0.80 eV. Within 1.5 eV of the Fermi level it is lowest (0.21) at +0.55 eV.", "The rest of the states lies in shells that aren't named, such as most elements' outer s, or in no orbital, as between the atoms. At the Fermi level it is so large that the named shells are a poor description. Most metals' empty p shells aren't projected on, so their neighbours' counts and shares take in part of that weight."]}, "run_times": {"this_property": ["Our DFT code, r²SCAN single point with density of states (9 atoms, 324 k-points, 2,312-point k-mesh for the density of states): 30 s on 16 vCPUs (AMD EPYC)."]}}